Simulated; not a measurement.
{"formula": "BaAl2H8", "space_group": "R-3m", "property": "refractive index and optical absorption", "method": {"name": "r²SCAN by independent particles, moved to HSE06's gap, without excitons, local fields, phonons or spin–orbit coupling", "program": "dft", "known_error": "In our tests on 54 crystals with direct gaps over 1.2 eV, it missed the refractive index measured below the gap by 3% on average, while Abbe numbers were about a quarter too high, and absorption near the edge was often only half the measured."}, "notes": ["Coordinates of k are in the reciprocal axes of the conventional cell.", "The remaining notes are on the crystal's structure and ground state.", "The gap in r²SCAN is typically 20 to 30% too narrow, by our tests."], "structure": {"cell": {"a": 5.182, "c": 18.701}, "sites": [["Ba", "3a", 0, 0, 0], ["Al", "6c", 0, 0, 0.2274], ["H", "6c", 0, 0, 0.1412], ["H", "18h", 0.1677, 0.8323, 0.404]], "relaxed_in": "r²SCAN", "starting_structure": "a calculated one from the Alexandria database"}, "values": {"refractive_index_at_long_wavelengths": 1.8, "electronic_permittivity": 3.23, "refractive_index_at_589_nm": 1.84, "refractive_index_at_589_nm_by_polarisation": {"across c": 1.84, "along c": 1.85}, "birefringence_at_long_wavelengths": 0.01, "birefringence_at_589_nm": 0.01, "abbe_number": 25, "onset_of_direct_absorption_at_1_per_μm_eV": 5.3, "onset_above_band_gap_eV": 0.46, "onset_of_direct_absorption_at_10_per_μm_eV": 5.46, "direct_absorption_at_589_nm_per_μm": 0, "efficiency_of_an_ideal_solar_cell_0.5_μm_thick_by_direct_absorption_percent": 0.0}, "ground_state": {"method": "r²SCAN", "program": "dft", "energy_above_hull_meV_per_atom": 39, "magnetic_order": "none"}, "notes_on_the_results": {"notes": ["Every transition is moved up by 0.61 eV, which makes the least direct gap 5.17 eV, as in HSE06. The band gap in HSE06 is 4.84 eV, and without phonons nothing is absorbed between the two.", "The transition across r²SCAN's least direct gap, at the zone-boundary point k = (0, 0, 1.5), is weak: its Kane energy 2|p|²/m is 0.60 eV, as a mean over polarisations (0.90 across c and 0.00 along c). That is summed over the 2 transitions within about 0.03 eV of the lowest. The first transition at that point whose mean Kane energy is 1 eV or more lies 0.84 eV higher.", "The polarisations' onsets lie close together: their spread, from where one reaches 1 per μm to where all do, is 0.04 eV.", "Up to 12 eV, the mean ε₂, smoothed by 0.1 eV, has a peak of 6.5 at 6.8 eV.", "The onsets share the error of HSE06's gap. In our tests on crystals other than halides to which it gave 4 to 6 eV, HSE06 missed 14 measured band gaps by 0.4 eV on average, nearly always too narrow, and 28 edges of absorption by as much, either way."]}, "run_times": {"this_property": ["HSE06 single point with band energies (11 atoms, 49 k-points, bands at 6 k-points): 5 s on 16 vCPUs (AMD EPYC).", "r²SCAN single point with independent-particle optics (11 atoms, 196 k-points, 50 bands, k·p interpolation between the k-points): 56 s on 4 vCPUs (Intel Xeon).", "r²SCAN single point with independent-particle optics (11 atoms, 196 k-points, 1 k-point for the optics, 26 empty bands): 12 s on 4 vCPUs (Intel Xeon).", "Together these used 5.9 vCPU-minutes."]}}